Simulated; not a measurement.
{"formula": "Ho2Au2In", "space_group": "P4/mbm", "property": "phonon-limited electrical resistivity", "method": {"name": "Harmonic phonons and their coupling to the electrons by linear response in r²SCAN, without spin–orbit coupling, and then the Boltzmann equation, whose result our own script scales to the converged plasma energy", "program": "our DFT code", "known_error": "In our tests it gave 0.35 to 1.6 times the measured resistivities of 37 compounds, and typically 0.85 times, but no crystal in those tests has 4f moments."}, "notes": ["The mesh of phonons stands for a supercell 11 Å wide. The electrons' smearing of 0.4 eV, with which the phonons were calculated, can hide a weak charge-density wave. For the sums over the Fermi surface, the phonons and their coupling were interpolated onto a much denser mesh.", "The resistivity that is given without an axis is the inverse of the conductivity's mean over directions, the mean free path is a mean too, and the plasma energy a root mean square.", "The 4f moments of Ho, which would scatter the carriers too, are left out. Spin–orbit coupling is left out, which may matter with Au.", "In our tests on 20 superconductors, λ in r²SCAN was typically 1.5 times the value inferred from experiment.", "The remaining notes are on the crystal's structure and ground state.", "Ho is calculated as trivalent, with its 4f electrons held in the core, so their moment and levels are left out. Its PAW file is pslibrary's, regenerated with an added f projector that was set by agreement with VASP.", "The ground state's values with spin–orbit coupling are our DFT code's without it, plus the changes that VASP finds in r²SCAN, since our DFT code can't add it with our PAW files that hold 4f electrons in the core."], "caution": "Some of these results are doubtful; see the notes after them.", "values": {"resistivity_300K_microohm_cm": 42, "resistivity_by_axis_300K_microohm_cm": {"a": 65, "c": 25}, "resistivity_rise_300K_percent_per_K": 0.34, "resistivity_77K_microohm_cm": 9.5, "resistivity_of_8nm_wire_along_best_of_three_axes_300K_microohm_cm": 30, "current_weighted_mean_free_path_300K_nm": 4.5, "drude_lifetime_300K_fs": 7.0, "electronic_thermal_conductivity_by_wiedemann_franz_300K_W_per_m_K": 17, "plasma_energy_eV": 4.1, "plasma_energy_by_axis_eV": {"a": 3.1, "c": 5.6}, "root_mean_square_fermi_speed_1e6_m_per_s": 0.48, "states_of_both_spins_at_fermi_level_per_eV_per_atom": 0.63, "electron_phonon_coupling_lambda": 0.54, "transport_electron_phonon_coupling": 0.67, "phonon_energy_below_which_half_of_the_transport_coupling_lies_meV": 7.0, "phonon_energy_below_which_half_of_the_resistivity_at_77K_lies_meV": 6.4}, "structure": {"cell": {"a": 7.884, "c": 3.678}, "sites": [["Ho", "4g", 0.1688, 0.6688, 0], ["Au", "4h", 0.3711, 0.8711, 0.5], ["In", "2b", 0, 0, 0.5]], "relaxed_in": "r²SCAN", "starting_structure": "a calculated one from the Materials Project"}, "ground_state": {"method": "r²SCAN", "program": "our DFT code", "energy_above_hull_meV_per_atom": 0, "magnetic_order_without_4f_moments": "none"}, "notes_on_the_results": {"notes": ["The density of states is averaged over much less than 0.1 eV, and a mean over that range differs from it.", "In μΩ cm, the resistivity is 1207 times the transport coupling, λ_tr, over the square of the plasma energy in eV, times 0.99 for how fully 300 K excites the phonons, and times 0.87 for the rest: the current favours the states that scatter least, and the bands change within kT of the Fermi level. The rise with temperature and the value at 77 K are by Ziman's formula, which at 77 K lay 10 to 80% above the full Boltzmann equation in our tests.", "The wire is a square one along c, the best of three directions at right angles, whose walls scatter every electron diffusely. Wires in other directions may differ: in our two tests on cubic metals, they gave up to 7% more in NiAl, and about twice as much in ReO₃.", "The mean free path isn't scaled to the converged plasma energy, and its convergence with the mesh for the Fermi surface wasn't checked. With an eighth of the points on the mesh for the Fermi surface, the resistivity comes out 1% higher, and changes by up to 2% along single directions, and the wire's differs by 1%. The full mesh's density of states is within 3% of the converged one. The phonons' own mesh wasn't refined. At q = (0, 0, 0.5), q = (0.5, 0, 0), q = (0.5, 0, 0.5) and q = (0.5, 0.5, 0.5) in the reciprocal axes of the cell that is given, where a distortion would double the primitive cell, the phonons are merely interpolated, so an instability there could be missed. Correcting the interpolated phonons on a finer mesh of k-points moves λ by an estimated 19%, so it is rougher than usual."]}, "run_times": {"this_property": ["Our DFT code, r²SCAN single point, 2 runs (10 atoms): 10 s (54 k-points) and 12 s (400 k-points) on 4 vCPUs.", "Our DFT code, r²SCAN relaxation (10 atoms, 160 k-points, 5 steps): 31 s on 4 vCPUs (Intel Xeon).", "Our DFT code, r²SCAN DFPT electron–phonon coupling with its ground state, Boltzmann resistivity and Eliashberg equations (10 atoms, 162 k-points, 6-point q-mesh, 3,072-point fine k- and q-mesh): 39 min on 60 vCPUs (AMD EPYC).", "Together these used 39 vCPU-hours."]}}